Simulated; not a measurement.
{"formula": "CaMo6S8", "space_group": "R-3", "property": "plasma frequency and Fermi velocity", "method": {"name": "r²SCAN", "program": "The DFT code and BoltzTraP2 26.3.1", "known_error": "In our tests on 28 metals, its plasma frequencies missed the measured ones by 13% in the median and were mostly too high, most of all in the magnets Fe and FeSn, at 1.7 and 2.6 times the measured."}, "notes": ["BoltzTraP2 interpolated the bands from 926 irreducible k-points. The sums over the Fermi surface are at 300 K, without spin–orbit coupling. The plasma frequency is Drude's, unscreened. All electrons are taken to have one mean free path λ, which isn't calculated. Correlations that make electrons heavier are left out."], "structure": {"cell": {"a": 9.242, "c": 11.374}, "sites": [["Ca", "3a", 0, 0, 0], ["Mo", "18f", 0.0158, 0.1728, 0.4024], ["S", "6c", 0, 0, 0.2396], ["S", "18f", 0.0068, 0.3777, 0.251]], "relaxed_in": "r²SCAN", "starting_structure": "a calculated one from the Materials Project"}, "values": {"plasma_frequency_eV": 1.53, "rms_fermi_velocity_1e5_m_per_s": 1.56, "resistivity_times_mean_free_path_1e-16_ohm_m2": 35.7, "lowest_plasma_frequency_eV": 1.46, "highest_plasma_frequency_eV": 1.66, "resistivity_times_mean_free_path_along_best_axis_1e-16_ohm_m2": 29.3, "resistivity_times_mean_free_path_along_worst_axis_1e-16_ohm_m2": 40.1}, "ground_state": {"method": "r²SCAN", "program": "dft", "energy_above_hull_meV_per_atom": 0, "magnetic_order": "none"}, "notes_on_the_results": {"notes": ["The plasma frequency is 1.46 eV in the ab plane and 1.66 along c, with a root mean square of 1.53.", "The resistivity times λ is 40.1 × 10⁻¹⁶ Ω m² in the ab plane and 29.3 along c, with a harmonic mean of 35.7.", "The remaining notes are on the crystal's structure and ground state.", "The ground state's Fermi level lies about 0.3 eV below a gap of about 1.3 eV, with 2 holes between them for every 15 atoms."]}, "run_times": {"this_property": ["r²SCAN single point with band energies, 7 runs (15 atoms, 196 k-points): from 10 s (bands at 46 k-points) to 40 s (bands at 926 k-points) on 16 vCPUs (AMD EPYC), summing to 2.8 min.", "BoltzTraP2, band interpolation and Boltzmann transport, 4 runs (15 atoms, 5 bands): from 3 s (46 irreducible k-points) to 5 s (926 irreducible k-points) on 4 vCPUs (AMD EPYC), summing to 14 s.", "Together these used 46 vCPU-minutes."]}}